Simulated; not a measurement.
{"formula": "BaSrZnO3", "space_group": "Cmcm", "property": "infrared spectrum", "method": {"name": "r²SCAN, from the harmonic vibrations at Γ and the Born charges", "program": "dft", "known_error": "In our tests of r²SCAN on 200 measured infrared and Raman lines of 41 crystals, half of the frequencies were within 1.6% and nine in ten within 7%, soft ones worst, but no intensity was compared with a measurement."}, "notes": ["By symmetry, the optical modes are 5Ag + 4B1g + B2g + 5B3g, seen in Raman spectra alone; 6B1u + 6B2u + 4B3u, seen in infrared spectra alone; and 2Au, seen in neither.", "Only a few kinds of bond are examined in naming a mode's motion, so it may also stretch others.", "The lines are at their harmonic, transverse frequencies. Stability away from Γ wasn't calculated. Intensities are areas, averaged over directions and for a mole of the formula as it's written. A relative one has the largest as 100, and is null where symmetry forbids the line. Brackets give the direction of the field that is absorbed. Only the main shares of the kinetic energy are given.", "The remaining notes are on the crystal's structure and ground state.", "The gap in r²SCAN is typically 20 to 30% too narrow, by our tests."], "structure": {"cell": {"a": 3.561, "b": 11.847, "c": 10.128}, "sites": [["Ba", "4c", 0, 0.242, 0.25], ["Sr", "4a", 0, 0, 0], ["Zn", "4c", 0, 0.517, 0.25], ["O", "4c", 0, 0.9285, 0.25], ["O", "8f", 0, 0.3805, 0.6009]], "relaxed_in": "r²SCAN", "starting_structure": "a calculated one from the Alexandria database"}, "values": {"infrared_active_lines": 16, "strongest_line_cm-1": 251, "its_intensity_km_per_mol": 1202, "total_intensity_km_per_mol": 3324, "highest_polar_longitudinal_frequency_cm-1": 536, "lines": [{"frequency_cm-1": 56, "symmetry": "B1g", "relative_intensity": null, "raman_active": true, "kinetic_energy": "Ba 95%"}, {"frequency_cm-1": 68, "symmetry": "B3g", "relative_intensity": null, "raman_active": true, "kinetic_energy": "Ba 91%"}, {"frequency_cm-1": 69, "symmetry": "Ag", "relative_intensity": null, "raman_active": true, "kinetic_energy": "Ba 61%, Zn 31%"}, {"frequency_cm-1": 72, "symmetry": "B1u (∥ c)", "relative_intensity": 0, "raman_active": false, "kinetic_energy": "Ba 42%, Sr 36%, Zn 15%"}, {"frequency_cm-1": 77, "symmetry": "B3u (∥ a)", "relative_intensity": 5, "raman_active": false, "kinetic_energy": "Ba 59%, Sr 25%"}, {"frequency_cm-1": 106, "symmetry": "Au", "relative_intensity": null, "raman_active": false, "kinetic_energy": "Sr 84%, O 16%"}, {"frequency_cm-1": 116, "symmetry": "B1u (∥ c)", "relative_intensity": 3, "raman_active": false, "kinetic_energy": "Sr 64%, Ba 15%"}, {"frequency_cm-1": 117, "symmetry": "B2u (∥ b)", "relative_intensity": 0, "raman_active": false, "kinetic_energy": "Sr 72%, Zn 18%"}, {"frequency_cm-1": 128, "symmetry": "B1g", "relative_intensity": null, "raman_active": true, "kinetic_energy": "Zn 86%"}, {"frequency_cm-1": 155, "symmetry": "B3u (∥ a)", "relative_intensity": 0, "raman_active": false, "kinetic_energy": "Zn 62%, Sr 33%"}, {"frequency_cm-1": 156, "symmetry": "B3g", "relative_intensity": null, "raman_active": true, "kinetic_energy": "Zn 77%, O 16%"}, {"frequency_cm-1": 163, "symmetry": "B2u (∥ b)", "relative_intensity": 21, "raman_active": false, "kinetic_energy": "Ba 48%, Zn 25%, O 25%"}, {"frequency_cm-1": 173, "symmetry": "Ag", "relative_intensity": null, "raman_active": true, "kinetic_energy": "Zn 41%, Ba 38%, O 22%"}, {"frequency_cm-1": 180, "symmetry": "B2u (∥ b)", "relative_intensity": 0, "raman_active": false, "kinetic_energy": "Sr 85%"}, {"frequency_cm-1": 182, "symmetry": "B1u (∥ c)", "relative_intensity": 6, "raman_active": false, "kinetic_energy": "Sr 43%, O 41%, Zn 16%"}, {"frequency_cm-1": 243, "symmetry": "B1u (∥ c)", "relative_intensity": 29, "raman_active": false, "kinetic_energy": "O 70%, Sr 29%"}, {"frequency_cm-1": 251, "symmetry": "B3u (∥ a)", "relative_intensity": 100, "raman_active": false, "kinetic_energy": "O 79%, Sr 16%"}, {"frequency_cm-1": 258, "symmetry": "Au", "relative_intensity": null, "raman_active": false, "kinetic_energy": "O 84%, Sr 16%"}, {"frequency_cm-1": 264, "symmetry": "B3g", "relative_intensity": null, "raman_active": true, "kinetic_energy": "O 99%"}, {"frequency_cm-1": 264, "symmetry": "B1g", "relative_intensity": null, "raman_active": true, "kinetic_energy": "O 92%"}, {"frequency_cm-1": 276, "symmetry": "B1u (∥ c)", "relative_intensity": 23, "raman_active": false, "kinetic_energy": "O 76%, Zn 21%"}, {"frequency_cm-1": 277, "symmetry": "B2g", "relative_intensity": null, "raman_active": true, "kinetic_energy": "O 100%"}, {"frequency_cm-1": 318, "symmetry": "Ag", "relative_intensity": null, "raman_active": true, "kinetic_energy": "O 77%, Zn 22%", "motion": "stretches Zn–O"}, {"frequency_cm-1": 322, "symmetry": "B2u (∥ b)", "relative_intensity": 54, "raman_active": false, "kinetic_energy": "O 65%, Zn 23%"}, {"frequency_cm-1": 332, "symmetry": "B3u (∥ a)", "relative_intensity": 7, "raman_active": false, "kinetic_energy": "O 96%", "motion": "stretches Zn–O"}, {"frequency_cm-1": 335, "symmetry": "B1g", "relative_intensity": null, "raman_active": true, "kinetic_energy": "O 97%", "motion": "stretches Zn–O"}, {"frequency_cm-1": 390, "symmetry": "B2u (∥ b)", "relative_intensity": 4, "raman_active": false, "kinetic_energy": "O 96%"}, {"frequency_cm-1": 391, "symmetry": "B3g", "relative_intensity": null, "raman_active": true, "kinetic_energy": "O 99%"}, {"frequency_cm-1": 418, "symmetry": "Ag", "relative_intensity": null, "raman_active": true, "kinetic_energy": "O 100%"}, {"frequency_cm-1": 445, "symmetry": "B1u (∥ c)", "relative_intensity": 19, "raman_active": false, "kinetic_energy": "O 81%, Zn 18%", "motion": "stretches Zn–O"}, {"frequency_cm-1": 490, "symmetry": "B3g", "relative_intensity": null, "raman_active": true, "kinetic_energy": "O 80%, Zn 18%", "motion": "stretches Zn–O"}, {"frequency_cm-1": 514, "symmetry": "Ag", "relative_intensity": null, "raman_active": true, "kinetic_energy": "O 94%", "motion": "stretches Zn–O"}, {"frequency_cm-1": 525, "symmetry": "B2u (∥ b)", "relative_intensity": 3, "raman_active": false, "kinetic_energy": "O 92%", "motion": "stretches Zn–O"}]}, "ground_state": {"method": "r²SCAN", "program": "dft", "energy_above_hull_meV_per_atom": 88, "magnetic_order": "none"}, "notes_on_the_results": {"notes": ["The Born charges, as means over directions and each element's atoms, are 2.65 for Ba, 2.36 for Sr, 1.75 for Zn and −2.25 for O. A line's dipole needn't follow from the mean Born charges, since their principal values run from 2.02 to 3.02 for Ba, from 1.70 to 2.90 for Sr and from −2.89 to −1.77 for O."]}, "run_times": {"this_property": ["r²SCAN DFPT Γ-point phonons, permittivity and Born charges with their ground state (12 atoms, 80 k-points, further k-points of its own for the field's response): 41 s on 16 vCPUs (Intel Xeon)."]}}